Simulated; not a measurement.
{"series": "XPS lines: Y in place of the oxide's cation at the interface, for amorphous Al₂O₃ between electrodes, by the electrode", "what_changes": "the electrode. The atom with the hole differs too, as each member says", "about": "These values are gathered from the members' own records, and the series may have further members that aren't given here. A pair of members is compared in the methods that have both. The methods disagree on it if two put it in opposite orders, each by more than any stated margin, and it's otherwise too close to tell if one is within that margin. Signs are counted likewise. A percentage is null where the mean size is within the margin. Agreement between methods doesn't show that they're right.", "quantities": [{"quantity": "the change that the defect makes in an atom's O 1s binding energy, in eV", "methods_and_checks": ["XPS binding energies by ΔSCF in VASP 6.6.1, with plane waves to 420 eV and PAW potentials, in the meta-GGA r²SCAN, the meta-GGA LAK and the GGA PBEsol, each self-consistent. A binding energy is the total energy with one core electron taken from one atom, less the ground state's, with the atoms held. The valence electrons relax about the hole. The hole is spherical and has no spin, and the other core electrons are frozen, so there are no multiplets, spin–orbit splittings, satellites or widths. The structures were relaxed beforehand in our DFT code's r²SCAN. The runs have the one k-point (¼, ¼, 0), 0.2 eV of Gaussian smearing and no spin. The electron goes to the Fermi level, so the cell stays neutral. The hole's periodic images are removed by this study's own model of a Gaussian charge between grounded plates, with the oxide's calculated optical permittivity. The metal's electrons screen the hole, partly on its own atom, whose gain is counted in the bands within about 1 eV of the Fermi level. Holes are made only in the metal and within about 5.5 Å of it, since in so small a cell a further one and its images can pull the oxide's conduction band down to the Fermi level. The defect has the lowest form that a search found near its site, from starts that were built by rule or proposed by learned potentials. It's named as it was built, and its bonds show what it became. Only a few of the added and near atoms have a hole. Most near ones were picked for a bond to an added atom or for the largest change of their potential in our DFT code, so they aren't typical. The Fermi level sets its charge. Its own images are removed by that model too, with the static permittivity and a charge that is fitted to the far atoms' levels. Each binding energy is calculated as a difference from the same line in a gas, and put on an absolute scale by the measured O 1s at 539.9 eV in H₂O (as given in Huang, J. Chem. Theory Comput., 20, 7990, 2024). A shift uses no measured value. Against measurements, this study's HSE06 values (r²SCAN's at metals) were off on average by 0.32 eV (28.4%) in 55 shifts of atoms at interfaces or defects (with the right sign in 50 of the 51 of 0.3 eV or more), 0.33 eV (12.1%) in 16 shifts between layers (with the right sign in 16 of the 16 of 0.3 eV or more) and 0.42 eV (42% of a typical shift of 1 eV) in 38 lines counted from another element's or from a metal's Fermi level. Our marks are 25% with nine right signs in ten for each of the first two groups, and 0.5 eV for the third. By those, the first misses. Without GeO₂'s values, whose miss led us to change Ge's PAW file, the first group was 0.29 eV (26.6%) off, and the first misses. 49 more measured values have no calculated one. A measured peak's assignment to a bonding is itself often inferred, and some were measured on another shell, as Ga's and Ge's 3d. Of the shifts in the first two groups, O's 12 were 0.50 eV (32.1%) off. As a test of the frozen core, HSE06's shifts between gas molecules were set against all-electron ΔSCF in PySCF: O 1s was, on average over 15 shifts, 0.02 eV (1%) off. Each value is one atom's, in one small model, and atoms of one bonding differ by a few tenths of an eV in a glass. The core is frozen but for the hole."], "members": [{"member": "Mo(110) with 6.2 more O per nm²: Y in place of Al (built at Al113), 2.4 Å into the amorphous Al₂O₃ from the electrode's outer plane at interface 1: O227, bonded to the added Y, with bonds to two Al and one Y", "r²SCAN": -0.43, "LAK": -0.41, "PBEsol": -0.41}, {"member": "TiN(001) with 5.2 more O per nm²: Y in place of Al (built at Al175), 3.6 Å into the amorphous Al₂O₃ from the electrode's outer plane at interface 1: O150, bonded to the added Y, with bonds to two Al and one Y", "note": "With the defect, Y313 lies 2.0 Å from the site of Al175, on which it was put; 6 bonds beyond the defect's own atoms have formed or broken, so the changes include a rearrangement of the stack.", "r²SCAN": -0.1, "LAK": -0.11, "PBEsol": -0.07}], "agreement": {"margin": 0.1, "all methods": {"on_each_member's_sign": {"agree": 1, "disagree": 0, "too_close_to_tell": 1}, "on_each_pair's_order": {"agree": 1, "disagree": 0}}, "LAK against r²SCAN": {"on_each_member's_sign": {"agree": 1, "disagree": 0, "too_close_to_tell": 1}, "on_each_pair's_order": {"agree": 1, "disagree": 0}, "mean_difference": 0.005, "mean_absolute_difference_as_percent_of_the_mean_size": 5.7, "mean_absolute_difference_in_changes_between_members_as_percent_of_their_mean_size": 9.1}, "PBEsol against r²SCAN": {"on_each_member's_sign": {"agree": 1, "disagree": 0, "too_close_to_tell": 1}, "on_each_pair's_order": {"agree": 1, "disagree": 0}, "mean_difference": 0.025, "mean_absolute_difference_as_percent_of_the_mean_size": 9.4, "mean_absolute_difference_in_changes_between_members_as_percent_of_their_mean_size": 3.0}}}, {"quantity": "the added atom's Y 3d binding energy from the Fermi level, less that of gaseous YF₃ from the vacuum, in eV", "methods_and_checks": ["XPS binding energies by ΔSCF in VASP 6.6.1, with plane waves to 420 eV and PAW potentials, in the meta-GGA r²SCAN, the meta-GGA LAK and the GGA PBEsol, each self-consistent. A binding energy is the total energy with one core electron taken from one atom, less the ground state's, with the atoms held. The valence electrons relax about the hole. The hole is spherical and has no spin, and the other core electrons are frozen, so there are no multiplets, spin–orbit splittings, satellites or widths. The structures were relaxed beforehand in our DFT code's r²SCAN. The runs have the one k-point (¼, ¼, 0), 0.2 eV of Gaussian smearing and no spin. The electron goes to the Fermi level, so the cell stays neutral. The hole's periodic images are removed by this study's own model of a Gaussian charge between grounded plates, with the oxide's calculated optical permittivity. The metal's electrons screen the hole, partly on its own atom, whose gain is counted in the bands within about 1 eV of the Fermi level. Holes are made only in the metal and within about 5.5 Å of it, since in so small a cell a further one and its images can pull the oxide's conduction band down to the Fermi level. The defect has the lowest form that a search found near its site, from starts that were built by rule or proposed by learned potentials. It's named as it was built, and its bonds show what it became. Only a few of the added and near atoms have a hole. Most near ones were picked for a bond to an added atom or for the largest change of their potential in our DFT code, so they aren't typical. The Fermi level sets its charge. Its own images are removed by that model too, with the static permittivity and a charge that is fitted to the far atoms' levels. Each binding energy is calculated as a difference from the same line in a gas. A shift uses no measured value. Against measurements, this study's HSE06 values (r²SCAN's at metals) were off on average by 0.32 eV (28.4%) in 55 shifts of atoms at interfaces or defects (with the right sign in 50 of the 51 of 0.3 eV or more), 0.33 eV (12.1%) in 16 shifts between layers (with the right sign in 16 of the 16 of 0.3 eV or more) and 0.42 eV (42% of a typical shift of 1 eV) in 38 lines counted from another element's or from a metal's Fermi level. Our marks are 25% with nine right signs in ten for each of the first two groups, and 0.5 eV for the third. By those, the first misses. Without GeO₂'s values, whose miss led us to change Ge's PAW file, the first group was 0.29 eV (26.6%) off, and the first misses. 49 more measured values have no calculated one. A measured peak's assignment to a bonding is itself often inferred, and some were measured on another shell, as Ga's and Ge's 3d. As a test of the frozen core, HSE06's shifts between gas molecules were set against all-electron ΔSCF in PySCF: Y 3d was, in one shift, 0.09 eV (8%) too large. Each value is one atom's, in one small model, and atoms of one bonding differ by a few tenths of an eV in a glass. The core is frozen but for the hole."], "members": [{"member": "Mo(110) with 6.2 more O per nm²: Y in place of Al (built at Al113), 2.4 Å into the amorphous Al₂O₃ from the electrode's outer plane at interface 1: Y260, added, with bonds to five O and one Mo", "r²SCAN": -9.16, "LAK": -9.06, "PBEsol": -9.15}, {"member": "TiN(001) with 5.2 more O per nm²: Y in place of Al (built at Al175), 3.6 Å into the amorphous Al₂O₃ from the electrode's outer plane at interface 1: Y313, added, with bonds to seven O", "note": "With the defect, Y313 lies 2.0 Å from the site of Al175, on which it was put; 6 bonds beyond the defect's own atoms have formed or broken, so the changes include a rearrangement of the stack."}]}]}